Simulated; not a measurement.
{"formula": "Bi2ZnO4", "space_group": "P4_2/mbc", "property": "electric field gradients and quadrupole couplings", "method": {"name": "r²SCAN", "program": "dft", "known_error": "In our tests on 74 crystals, 83 quadrupole couplings of various elements lay typically 10% from the measured ones, and within 25% four times in five, though small ones can be far off."}, "notes": ["The gradients are for atoms at rest. Vzz is the tensor's principal value of largest size. A coupling is the size of eQVzz/h, for the isotope's tabulated quadrupole moment Q (Stone, IAEA, INDC(NDS)-0833, 2021, and for Bi arXiv:2503.19488). A site's number counts its element's sites in the structure's order. The gradients are calculated with harder PAW data than usual, which can change the gradients at elements other than Bi by about a tenth.", "Spin–orbit coupling is left out, which can move the gradients at and beside Bi. In our tests it moved some heavy elements' by next to nothing, and Bi's in Bi₂Se₃ by over half."], "caution": "Some of these results are doubtful; see the notes after them.", "values": {"sites": {"Bi": {"Vzz_1e21_V_per_m2": -63.8, "asymmetry": 0.02, "Vzz_axis": "at right angles to c", "isotope": "209Bi", "quadrupole_coupling_size_MHz": 651, "highest_NQR_line_MHz": 109}, "Zn": {"Vzz_1e21_V_per_m2": -1.55, "asymmetry": 0.71, "isotope": "67Zn", "quadrupole_coupling_size_MHz": 4.58, "highest_NQR_line_MHz": 1.27}, "O1": {"Vzz_1e21_V_per_m2": 7.75, "asymmetry": 0.88, "isotope": "17O", "quadrupole_coupling_size_MHz": 4.8, "highest_NQR_line_MHz": 1.29}, "O2": {"Vzz_1e21_V_per_m2": 6.04, "asymmetry": 0.17, "isotope": "17O", "quadrupole_coupling_size_MHz": 3.74, "highest_NQR_line_MHz": 1.11}}}, "structure": {"cell": {"a": 8.539, "c": 6.209}, "sites": [["Bi", "8h", 0.1602, 0.1709, 0], ["Zn", "4d", 0, 0.5, 0.25], ["O", "8g", 0.1748, 0.6748, 0.25], ["O", "8h", 0.1443, 0.4125, 0]], "relaxed_in": "r²SCAN", "starting_structure": "a guess, made by putting other elements into another crystal's structure, and relaxing or resizing it with learned potentials"}, "ground_state": {"method": "r²SCAN", "program": "dft", "energy_above_hull_meV_per_atom": 49, "magnetic_order": "none"}, "notes_on_the_results": {"notes": ["Among the atoms of Bi, Vzz lies along 4 different directions.", "By Löwdin's projections, Bi's p orbital along the axis of Vzz holds 0.79 electrons, and the two across it 0.54 each on average. These counts move charge from anions to cations, so they compare only between sites with like neighbours, and to about 0.03 electron. In our tests such counts followed large changes of a gradient, but not always those of about 10%.", "Where the asymmetry is near 1, Vzz's sign and axis say little.", "The remaining notes are on the crystal's structure and ground state.", "Without spin–orbit coupling, a wide gap in r²SCAN of an oxide of Bi is typically within about 10% of the measured edge of absorption."]}, "run_times": {"this_property": ["r²SCAN single point with electric field gradients (28 atoms, 90 k-points, 800 eV cutoff): 1.8 min on 4 vCPUs (AMD EPYC).", "r²SCAN single point (28 atoms, 90 k-points): 42 s on 4 vCPUs (AMD EPYC).", "Together these used 9.9 vCPU-minutes."]}}